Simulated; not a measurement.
{"formula": "CaYPtCu", "space_group": "Amm2", "property": "electric field gradients and quadrupole couplings", "method": {"name": "r²SCAN", "program": "dft", "known_error": "These runs use's own PAW data, which differ from the ground state's."}, "notes": ["The gradients are for atoms at rest. Vzz is the tensor's principal value of largest size. A coupling is the size of eQVzz/h, for the isotope's tabulated quadrupole moment Q (Stone, IAEA, INDC(NDS)-0833, 2021).", "Spin–orbit coupling is left out, which can move the gradients at and beside Pt. In our tests it moved some heavy elements' by next to nothing, and Bi's in Bi₂Se₃ by over half.", "We haven't compared a gradient at Pt with measurement, so the known error doesn't cover it."], "caution": "Some of these results are doubtful; see the notes after them.", "structure": {"cell": {"a": 4.223, "b": 3.927, "c": 10.823}, "sites": [["Ca", "2a", 0, 0, 0], ["Y", "2b", 0.5, 0, 0.2808], ["Pt", "2a", 0, 0, 0.7192], ["Cu", "2b", 0.5, 0, 0.5758]], "relaxed_in": "r²SCAN", "starting_structure": "a calculated one from the Alexandria database"}, "values": {"sites": {"Ca": {"Vzz_1e21_V_per_m2": -1.11, "asymmetry": 0.05, "isotope": "43Ca", "quadrupole_coupling_size_MHz": 1.09, "highest_NQR_line_MHz": 0.234}, "Y": {"Vzz_1e21_V_per_m2": 5.63, "asymmetry": 0.87}, "Pt": {"Vzz_1e21_V_per_m2": 20.7, "asymmetry": 0.26, "Vzz_axis": "along b"}, "Cu": {"Vzz_1e21_V_per_m2": 4.15, "asymmetry": 0.47, "isotope": "63Cu", "quadrupole_coupling_size_MHz": 22.1, "highest_NQR_line_MHz": 11.4}}}, "ground_state": {"method": "r²SCAN", "program": "dft", "energy_above_hull_meV_per_atom": 44, "magnetic_order": "none"}, "notes_on_the_results": {"notes": ["By Löwdin's projections in the DFT code, Pt's d orbitals hold 9.15 electrons, and dxy + dx²−y² − (dxz + dyz)/2 − dz² is −0.01, with z along the axis of Vzz. These counts move charge from anions to cations, so they compare only between sites with like neighbours, and to about 0.03 electron. A positive imbalance makes Vzz more positive, but uneven p orbitals, which aren't counted, often outweigh it.", "The gradient at Pt is what is left of large parts that cancel.", "At Ca, Y and Cu, a coarser mesh of k-points may change the gradient by up to a quarter, or by 0.04 × 10²¹ V/m² where it is small.", "Where the asymmetry is near 1, Vzz's sign and axis say little."]}, "run_times": {"this_property": ["r²SCAN single point with electric field gradients (4 atoms, 11,172 k-points): 5.3 min on 4 vCPUs (Intel Xeon).", "r²SCAN single point with electric field gradients on a coarser k-mesh as a check (4 atoms, 4,680 k-points): 73 s on 4 vCPUs (Intel Xeon).", "r²SCAN single point (4 atoms, 2,352 k-points): 60 s on 4 vCPUs (AMD EPYC).", "Together these used 30 vCPU-minutes."]}}